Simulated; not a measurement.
{"formula": "Ba3SrZn2W2O12", "space_group": "R3m", "property": "point defect", "of": {"defect": "La on Ba's site", "site": ["Ba", "3a", 0, 0, 0.4997]}, "method": {"name": "DD-RSH-CAM supercell at one k-point, with the atoms held where r²SCAN left them after a search in PBEsol, and corrected for its size", "program": "VASP 6.6.1, with our DFT code for the band gap and the permittivities, and pydefect 0.10.1 for the correction", "known_error": "Seventeen donors' levels were 0.19 eV from measured ones on average, but the six deeper than 0.1 eV were 0.4 off and the worst 1.7."}, "notes": ["Charges from +1 to −1 were calculated, in a supercell of 60 atoms whose images lie 9.9 Å apart. There, at one mean-value k-point, away from Γ, VASP relaxed twelve defect structures with PBEsol, and then, with r²SCAN, the best at each charge that the defect held. A relaxation stops, often at its first step in the second functional, once it is predicted to gain under 4 meV more in the first or 8 meV in the second, and that gain is counted. One that runs out of steps may have up to 50 meV left. The size correction (after Kumagai and Oba) uses a static permittivity of 34 to 36 by axis. Of three sites it is on the one that is lowest at a charge of +1, by 0.07 and 0.17 eV in PBEsol. Its other charges were started only there, and on another site its levels may differ.", "Only the nearest neighbours are listed, so longer bonds may be left out.", "The remaining notes are on the crystal's structure and ground state.", "In a wide-gap oxide of Ti, V, Nb, Ta, Mo or W, the gap in r²SCAN is typically 0 to 15% below the measured edge of absorption, by our tests."], "caution": "Some of these results are doubtful; see the notes after them.", "structure": {"cell": {"a": 5.716, "c": 27.984}, "sites": [["Ba", "3a", 0, 0, 0], ["Ba", "3a", 0, 0, 0.2499], ["Ba", "3a", 0, 0, 0.4997], ["Sr", "3a", 0, 0, 0.7498], ["Zn", "3a", 0, 0, 0.1246], ["Zn", "3a", 0, 0, 0.6251], ["W", "3a", 0, 0, 0.3756], ["W", "3a", 0, 0, 0.8739], ["O", "9b", 0.1576, 0.8424, 0.8339], ["O", "9b", 0.1599, 0.8401, 0.3362], ["O", "9b", 0.1745, 0.8255, 0.0816], ["O", "9b", 0.1748, 0.8252, 0.5806]], "relaxed_in": "r²SCAN", "starting_structure": "a calculated one from the Materials Project"}, "values": {"host_band_gap_eV": 5.56, "stable_charges": [1, 0], "further_charges_may_be_stable": true, "transition_levels": [{"charges": "+1/0", "above_valence_band_eV": 4.54, "below_conduction_band_eV": 1.02}]}, "ground_state": {"method": "r²SCAN", "program": "our DFT code", "energy_above_hull_meV_per_atom": 6, "magnetic_order": "none"}, "notes_on_the_results": {"notes": ["VASP then ran DD-RSH-CAM on three of the defect's structures and on the perfect cell, with the atoms held. Those are the states that were stable in r²SCAN or might become so, with any other spin that lay lowest in PBEsol but that neither of the two could hold, and the hybrid hasn't tested any other charge. The valence-band top is the perfect cell's highest level, moved by r²SCAN's step from its k-point to the true top, and the gap of 5.6 eV is DD-RSH-CAM's by our DFT code. These values leave out spin–orbit coupling, which narrows the ground state's gap by 0.09 eV. DD-RSH-CAM's share of exact exchange falls from 100% at short range to 22% at long range, which is the inverse of the crystal's electronic permittivity, and is half way between at 0.3 Å. Where a band edge is made of d levels whose shell isn't full, DD-RSH-CAM's gap can be far too wide: by 1 to 3 eV in the monoxides from MnO to NiO (Liu et al., 2020, J. Phys.: Condens. Matter 32, 015502). In our tests it is 0.7 eV too wide in TiO₂, whose shell is empty, and in LiCoO₂, whose cobalt has no moment, it is 6.5 eV where HSE06 gives 4.2.", "As the Fermi level rises through the gap, the defect's charge goes from +1 to 0. (+1/0) lies 4.54 eV above the valence-band top and 1.02 eV below the conduction-band bottom. No negative state was found to be stable in the gap (but no starting structure put a second electron into the first one's distortion).", "Counting from the valence-band top, the study from r²SCAN's energies, in HSE06's gap of 4.5 eV, has (+1/0) at 3.83 eV. That puts (+1/0) 0.66 eV below HSE06's conduction-band bottom. That study's energy at a charge of 0 isn't plain r²SCAN's, whose self-interaction tends to spread a carrier. The trapped electron's energy is taken from its orbital, as calculated in the same structure without that carrier.", "At a charge of +1, it has 12 O at 2.70 to 2.81 Å and 1 W at 3.41 Å, where Ba had 12 O at 2.85 Å and 1 W at 3.47 Å. At a charge of 0, with one unpaired electron and 80% of the atoms' spin on one W, it has 12 O at 2.55 to 2.96 Å and 1 W at 3.44 Å, where Ba had 12 O at 2.85 Å and 1 W at 3.47 Å.", "With self-interaction taken out, the study in r²SCAN traps an electron 0.66 eV from the conduction-band bottom, at a charge of 0. Methods can differ by half an eV or more on such a carrier, even on one structure.", "Where La has a partly filled d or f shell, its levels are less sure, since its structures and spins come from semilocal functionals, and a hybrid too can misplace such a shell. At a charge of −1 the extra electrons spread widely from each of the search's usual starting structures that settled in PBEsol, whose conduction band lies too low. A DX centre isn't ruled out."]}, "run_times": {"this_property": ["Our DFT code, r²SCAN DFPT permittivity and Born charges with their ground state (20 atoms, 32 k-points, further k-points of its own for the field's response): 35 s on 4 vCPUs (AMD EPYC 9R45).", "Our DFT code, RPA@r²SCAN dielectric matrix at one q-point with its ground state (20 atoms, 4 k-points, 1,101 empty bands, 150 eV screening cutoff): 35 s on 16 vCPUs (Intel Xeon).", "Our DFT code, DD-RSH-CAM single point (20 atoms, 25 k-points): 45 s on 16 vCPUs (AMD EPYC).", "Our DFT code, DD-RSH-CAM's screened stand-in single point with band energies (20 atoms, 25 k-points, bands at 3 k-points): 50 s on 16 vCPUs (AMD EPYC).", "Our DFT code, r²SCAN single point (20 atoms, 32 k-points): 15 s on 4 vCPUs (Intel Xeon).", "Our DFT code, HSE06 single point with band energies (20 atoms, 25 k-points, bands at 3 k-points): 63 s on 16 vCPUs (AMD EPYC).", "Our DFT code, r²SCAN single point with band energies (20 atoms, 108 k-points, bands at 4 k-points): 24 s on 4 vCPUs (Intel Xeon).", "Our DFT code, r²SCAN DFPT Γ-point phonons, permittivity and Born charges with their ground state (20 atoms, 32 k-points, further k-points of its own for the field's response): 41 s on 16 vCPUs (AMD EPYC).", "pydefect, finite-size charge corrections, 16 runs: 2 to 4 s each on 4 vCPUs, summing to 44 s.", "Its runs, timed or not, include those on the perfect crystal, and the semilocal search for the defect's structures."]}}